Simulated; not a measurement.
{"series": "Core levels of the products of the adsorption of the carboxylic acids, RCOOH, on bare θ-TaN(0001), ending in Ta", "what_changes": "the group R", "about": "These values are gathered from the members' own records, and the series may have further members that aren't given here. A pair of members is compared in the methods that have both. The methods disagree on it if two put it in opposite orders, each by more than any stated margin, and it's otherwise too close to tell if one is within that margin. Signs are counted likewise. A percentage is null where the mean size is within the margin. Agreement between methods doesn't show that they're right.", "quantities": [{"quantity": "O 1s binding energy from the Fermi level, in eV", "methods_and_checks": ["Plane-wave PAW DFT in VASP 6.6.1, as the difference of total energies with and without a core hole, corrected on a surface for the hole's periodic images. Each functional takes the same structure, which r²SCAN+rVV10 in our DFT code relaxed, mostly from a learned potential's proposal. Each element's binding energies are tied to one measured line, so the functionals' agreement on their size shows little, and it's their changes between members that test them. The runs have a frozen core, and on our test molecules r²SCAN's 2p shifts of Al, Si, P and S were on average 6 to 7% larger than all-electron PySCF's, by up to 0.6 eV, and some metals' were off by as large a share or more. A small shift whose initial- and final-state parts nearly cancel can be off by a larger one. A member with unlike atoms of an element gives the sort that its note names. Unless the quantity names an element, that atom can be of another element from one member to the next, as the one that binds comes first. Outside metals each face has its own zero, its vacuum level, so a change of binding energy between faces includes that of their potentials, and spectra wouldn't show it as it stands. Members can differ in their site and coverage, and their own records have the known errors."], "members": [{"member": "HCOOH", "note": "1s of O, bonded to 3 Ta of the surface; its sort is unchecked against measurements", "r²SCAN": 530.42, "RPBE": 530.5, "PBEsol": 530.71}, {"member": "AcOH", "note": "1s of O, bonded to 3 Ta of the surface; its sort is unchecked against measurements", "r²SCAN": 530.46, "RPBE": 530.56, "PBEsol": 530.77}], "agreement": {"margin": 0.1, "all methods": {"on_each_member's_sign": {"agree": 2, "disagree": 0}, "on_each_pair's_order": {"agree": 0, "disagree": 0, "too_close_to_tell": 1}}, "RPBE against r²SCAN": {"on_each_member's_sign": {"agree": 2, "disagree": 0}, "on_each_pair's_order": {"agree": 0, "disagree": 0, "too_close_to_tell": 1}, "mean_difference": 0.09, "mean_absolute_difference_as_percent_of_the_mean_size": 0.0, "mean_absolute_difference_in_changes_between_members_as_percent_of_their_mean_size": null}, "PBEsol against r²SCAN": {"on_each_member's_sign": {"agree": 2, "disagree": 0}, "on_each_pair's_order": {"agree": 0, "disagree": 0, "too_close_to_tell": 1}, "mean_difference": 0.3, "mean_absolute_difference_as_percent_of_the_mean_size": 0.1, "mean_absolute_difference_in_changes_between_members_as_percent_of_their_mean_size": null}}}, {"quantity": "shift of the named atom's line from the free molecule's, in eV", "methods_and_checks": ["Plane-wave PAW DFT in VASP 6.6.1, as the difference of total energies with and without a core hole, corrected on a surface for the hole's periodic images. Each functional takes the same structure, which r²SCAN+rVV10 in our DFT code relaxed, mostly from a learned potential's proposal. Each element's binding energies are tied to one measured line, so the functionals' agreement on their size shows little, and it's their changes between members that test them. The runs have a frozen core, and on our test molecules r²SCAN's 2p shifts of Al, Si, P and S were on average 6 to 7% larger than all-electron PySCF's, by up to 0.6 eV, and some metals' were off by as large a share or more. A small shift whose initial- and final-state parts nearly cancel can be off by a larger one. A member with unlike atoms of an element gives the sort that its note names. Unless the quantity names an element, that atom can be of another element from one member to the next, as the one that binds comes first. Outside metals each face has its own zero, its vacuum level, so a change of binding energy between faces includes that of their potentials, and spectra wouldn't show it as it stands. Members can differ in their site and coverage, and their own records have the known errors."], "members": [{"member": "HCOOH", "note": "1s of O, bonded to 3 Ta of the surface; counted from free HCOOH's O bonded to C; its sort is unchecked against measurements", "r²SCAN": -3.32, "RPBE": -3.36, "PBEsol": -3.09}, {"member": "AcOH", "note": "1s of O, bonded to 3 Ta of the surface; counted from free AcOH's O bonded to C; its sort is unchecked against measurements", "r²SCAN": -2.58, "RPBE": -2.6, "PBEsol": -2.33}], "agreement": {"margin": 0.1, "all methods": {"on_each_member's_sign": {"agree": 2, "disagree": 0}, "on_each_pair's_order": {"agree": 1, "disagree": 0}}, "RPBE against r²SCAN": {"on_each_member's_sign": {"agree": 2, "disagree": 0}, "on_each_pair's_order": {"agree": 1, "disagree": 0}, "mean_difference": -0.03, "mean_absolute_difference_as_percent_of_the_mean_size": 1.0, "mean_absolute_difference_in_changes_between_members_as_percent_of_their_mean_size": 2.7}, "PBEsol against r²SCAN": {"on_each_member's_sign": {"agree": 2, "disagree": 0}, "on_each_pair's_order": {"agree": 1, "disagree": 0}, "mean_difference": 0.24, "mean_absolute_difference_as_percent_of_the_mean_size": 8.1, "mean_absolute_difference_in_changes_between_members_as_percent_of_their_mean_size": 2.7}}}, {"quantity": "C 1s binding energy from the Fermi level, in eV", "methods_and_checks": ["Plane-wave PAW DFT in VASP 6.6.1, as the difference of total energies with and without a core hole, corrected on a surface for the hole's periodic images. Each functional takes the same structure, which r²SCAN+rVV10 in our DFT code relaxed, mostly from a learned potential's proposal. Each element's binding energies are tied to one measured line, so the functionals' agreement on their size shows little, and it's their changes between members that test them. The runs have a frozen core, and on our test molecules r²SCAN's 2p shifts of Al, Si, P and S were on average 6 to 7% larger than all-electron PySCF's, by up to 0.6 eV, and some metals' were off by as large a share or more. A small shift whose initial- and final-state parts nearly cancel can be off by a larger one. A member with unlike atoms of an element gives the sort that its note names. Unless the quantity names an element, that atom can be of another element from one member to the next, as the one that binds comes first. Outside metals each face has its own zero, its vacuum level, so a change of binding energy between faces includes that of their potentials, and spectra wouldn't show it as it stands. Members can differ in their site and coverage, and their own records have the known errors."], "members": [{"member": "HCOOH", "note": "1s of C in CH2O, bonded to H and O, and to 3 Ta of the surface; its sort is unchecked against measurements", "r²SCAN": 284.39, "RPBE": 284.49, "PBEsol": 284.66}, {"member": "AcOH", "note": "1s of C in C2H3O, bonded to O and C, and to 3 Ta of the surface; its sort is unchecked against measurements", "r²SCAN": 284.87, "RPBE": 284.95, "PBEsol": 285.17}], "agreement": {"margin": 0.1, "all methods": {"on_each_member's_sign": {"agree": 2, "disagree": 0}, "on_each_pair's_order": {"agree": 1, "disagree": 0}}, "RPBE against r²SCAN": {"on_each_member's_sign": {"agree": 2, "disagree": 0}, "on_each_pair's_order": {"agree": 1, "disagree": 0}, "mean_difference": 0.09, "mean_absolute_difference_as_percent_of_the_mean_size": 0.0, "mean_absolute_difference_in_changes_between_members_as_percent_of_their_mean_size": 4.2}, "PBEsol against r²SCAN": {"on_each_member's_sign": {"agree": 2, "disagree": 0}, "on_each_pair's_order": {"agree": 1, "disagree": 0}, "mean_difference": 0.285, "mean_absolute_difference_as_percent_of_the_mean_size": 0.1, "mean_absolute_difference_in_changes_between_members_as_percent_of_their_mean_size": 6.2}}}, {"quantity": "shift from the substrate's own line, of a surface atom that the species has changed, in eV", "methods_and_checks": ["Plane-wave PAW DFT in VASP 6.6.1, as the difference of total energies with and without a core hole, corrected on a surface for the hole's periodic images. Each functional takes the same structure, which r²SCAN+rVV10 in our DFT code relaxed, mostly from a learned potential's proposal. Each element's binding energies are tied to one measured line, so the functionals' agreement on their size shows little, and it's their changes between members that test them. The runs have a frozen core, and on our test molecules r²SCAN's 2p shifts of Al, Si, P and S were on average 6 to 7% larger than all-electron PySCF's, by up to 0.6 eV, and some metals' were off by as large a share or more. A small shift whose initial- and final-state parts nearly cancel can be off by a larger one. A member with unlike atoms of an element gives the sort that its note names. Unless the quantity names an element, that atom can be of another element from one member to the next, as the one that binds comes first. Outside metals each face has its own zero, its vacuum level, so a change of binding energy between faces includes that of their potentials, and spectra wouldn't show it as it stands. Members can differ in their site and coverage, and their own records have the known errors."], "members": [{"member": "HCOOH", "note": "4f7/2 of surface Ta bonded to 3 N, and to O of the species; its sort is unchecked against measurements", "r²SCAN": -0.54, "RPBE": -0.45, "PBEsol": -0.4}, {"member": "AcOH", "note": "4f7/2 of surface Ta bonded to H and 3 N, and to O of the species; its sort is unchecked against measurements", "r²SCAN": -0.38, "RPBE": -0.3, "PBEsol": -0.26}], "agreement": {"margin": 0.1, "all methods": {"on_each_member's_sign": {"agree": 2, "disagree": 0}, "on_each_pair's_order": {"agree": 1, "disagree": 0}}, "RPBE against r²SCAN": {"on_each_member's_sign": {"agree": 2, "disagree": 0}, "on_each_pair's_order": {"agree": 1, "disagree": 0}, "mean_difference": 0.085, "mean_absolute_difference_as_percent_of_the_mean_size": 18.5, "mean_absolute_difference_in_changes_between_members_as_percent_of_their_mean_size": 6.3}, "PBEsol against r²SCAN": {"on_each_member's_sign": {"agree": 2, "disagree": 0}, "on_each_pair's_order": {"agree": 1, "disagree": 0}, "mean_difference": 0.13, "mean_absolute_difference_as_percent_of_the_mean_size": 28.3, "mean_absolute_difference_in_changes_between_members_as_percent_of_their_mean_size": 12.5}}}]}